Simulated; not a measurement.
{"formula": "La8Co2S", "space_group": "C2/m", "property": "orbital make-up of the electronic states", "method": {"name": "r²SCAN, with Löwdin's projections of the states", "program": "our DFT code", "known_error": "In our tests on 61 crystals, our DFT code and VASP agreed within 0.05 eV on a centre and 1 point on a share nine times in ten, but another choice of orbitals often changes a share by 10 to 60% of itself, and typically moves a centre by 0.1 eV, or by 0.3 for an early metal's d and 0.7 for a metal's p."}, "notes": ["Our DFT code projects the states on free atoms' orbitals, made orthogonal by Löwdin's method, and our own script averages over energy, so counts and shares are approximate.", "A shell's centre is the mean energy of the middle 80% of its filled states, over all its element's atoms, and its marks are the means around their 10% and 90% points. Its count includes its share of the bonds, so a formally empty shell has one too.", "Energies are from the Fermi level, and states are counted down to −12 eV, or −17 for La 5d and S 3p. A shell may have gaps between its marks, so its centre is a mean and needn't be a level. Weight in a distant band can pull a mark far out, and the centre too.", "Densities of states are of both spins, and are converged to about 5%, except beside narrow peaks and in dips. Those at the Fermi level are averaged over about 0.1 eV, so beside a steep edge they take in its tail.", "The rest of the states lies in shells that aren't named, such as most elements' outer s, or in no orbital, as between the atoms. Most metals' empty p shells aren't projected on, so their neighbours' counts and shares take in part of that weight.", "The d shell of La is wide enough to take in part of the neighbours' states, so its weight in the filled states and at the Fermi level can be too high.", "The f shell of La is empty in the free atom, so its count is mixed in from other states, and its weight in the filled states and at the Fermi level depends much on the projection.", "The remaining notes are on the crystal's structure and ground state.", "r²SCAN can give a metal moments that are too large, or that the real one lacks, and can choose the wrong order."], "values": {"filled_shells": {"La 5d": {"electrons_per_atom": 2.3, "centre_eV": -1.3, "lower_mark_eV": -3.4, "upper_mark_eV": -0.3}, "La 4f": {"electrons_per_atom": 0.1, "centre_eV": -1.11, "lower_mark_eV": -3.1, "upper_mark_eV": -0.2}, "Co 3d": {"electrons_per_atom": 7.9, "centre_eV": -1.53, "lower_mark_eV": -2.1, "upper_mark_eV": -0.8}, "S 3p": {"electrons_per_atom": 4.4, "centre_eV": -4.55, "lower_mark_eV": -4.8, "upper_mark_eV": -3.7}}, "states_at_the_fermi_level_per_eV_per_atom": 0.86, "mean_states_per_eV_per_atom_in_ranges_from_the_fermi_level": {"−1.5 to 0 eV": 1.28, "−0.3 to 0 eV": 0.88, "0 to 0.3 eV": 1.04, "0 to 1.5 eV": 1.31}, "shares_at_the_fermi_level_percent": {"La 5d": 65, "Co 3d": 12, "La 4f": 7, "S 3p": 1, "the rest": 15}, "states_at_the_fermi_level_per_eV_per_atom_of_its_element": {"La 5d": 0.77, "La 4f": 0.086, "Co 3d": 0.55, "S 3p": 0.073}}, "structure": {"cell": {"a": 19.214, "b": 3.869, "c": 9.183, "beta": 94.99}, "sites": [["La", "4i", 0.1047, 0, 0.5619], ["La", "4i", 0.1535, 0, 0.9626], ["La", "4i", 0.2796, 0, 0.6705], ["La", "4i", 0.4799, 0, 0.7701], ["Co", "4i", 0.3334, 0, 0.2462], ["S", "2a", 0, 0, 0]], "relaxed_in": "r²SCAN", "starting_structure": "a calculated one from the Alexandria database"}, "ground_state": {"method": "r²SCAN", "program": "our DFT code", "energy_above_hull_meV_per_atom": 107, "magnetic_order": "antiferromagnetic"}, "notes_on_the_results": {"notes": ["Within 1.5 eV of the Fermi level the density of states, per eV and atom and averaged over about 0.1 eV, is highest (2.22) at the lower end of that range. Within 1.5 eV of the Fermi level it is lowest (0.86) at −0.05 eV."]}, "run_times": {"this_property": ["Our DFT code, r²SCAN single point with density of states, with its SCF unconverged (22 atoms, 108 k-points, 476-point k-mesh for the density of states, spin-polarised): 6.6 min on 16 vCPUs (Intel Xeon).", "Our DFT code, r²SCAN single point with density of states (22 atoms, 108 k-points, 476-point k-mesh for the density of states, spin-polarised): 13 min on 32 vCPUs (Intel Xeon).", "Together these used 8.9 vCPU-hours."]}}